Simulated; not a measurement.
{"formula": "In3AlAs4", "space_group": "P-43m", "property": "point defect", "of": {"defect": "Pm on In's site"}, "method": {"name": "r²SCAN+rVV10 supercell at one k-point, searched from several starting structures in PBEsol, corrected for its size, and set against HSE06's band edges, with the energies of the states that are stable or nearly so from a larger supercell of 96 atoms, with the 4f electrons of Pm held in the core, as many as Pm³⁺ has", "program": "VASP 6.6.1, with our DFT code for the band edges and the permittivity, and pydefect 0.10.1 for the correction", "known_error": "This sort of defect wasn't checked systematically, but donors' levels deeper than 0.1 eV were 0.4 eV from measured ones on average, and anion vacancies' 0.6 eV; any level at which the 4f shell of Pm gains or loses an electron is missing, and so is any charge that needs one; formation energies were 0.5 eV off for Schottky and Frenkel pairs, nearly all in halides, and a like calculation of neutral oxygen vacancies was 0.8 eV off; those tests had no larger supercell."}, "notes": ["Charges from +2 to −4 were calculated, in a supercell of 48 atoms whose images lie 10.3 Å apart. There, at one mean-value k-point, away from Γ, VASP relaxed 25 defect structures with PBEsol, and then, with r²SCAN+rVV10, the best at each charge that the defect held. A relaxation stops, often at its first step in the second functional, once it is predicted to gain under 4 meV more in the first or 8 meV in the second, and that gain is counted. One that runs out of steps may have up to 50 meV left. The size correction (after Kumagai and Oba) uses a static permittivity of 13.6.", "The 4f electrons of Pm are held in the core, so any band edge, level or trapping that they would bring is left out."], "caution": "Some of these results are doubtful; see the notes after them.", "values": {"host_band_gap_eV": 1.03, "stable_charges": [0], "transition_levels": [], "formation_energy_with_fermi_level_at_valence_band_top_eV": {"+1": 2.44, "0": 2.02}, "formation_energy_with_fermi_level_in_mid_gap_eV": 2.02, "growth_for_these_energies": {"favours_the_defect": "most", "chemical_potentials_from_elements_at_0_K_eV": {"Pm": -3.62, "In": -0.72}, "in_equilibrium_with": ["the phases into which the crystal would decompose, in its place", "solid InAlAs₂ from Alexandria", "solid PmAs (structure by analogy)"]}}, "structure": {"cell": {"a": 5.972}, "sites": [["In", "3c", 0, 0.5, 0.5], ["Al", "1a", 0, 0, 0], ["As", "4e", 0.2391, 0.2391, 0.2391]], "relaxed_in": "r²SCAN+rVV10", "starting_structure": "an ordered model of a disordered alloy, made by putting other elements into a structure from the Materials Project or the Crystallography Open Database and relaxing it with the learned potential PET-OMat"}, "ground_state": {"method": "r²SCAN+rVV10", "program": "our DFT code", "energy_above_hull_meV_per_atom": 8, "magnetic_order": "none"}, "notes_on_the_results": {"notes": ["Aligned by the mean electrostatic potential, HSE06's valence-band top lies 0.16 eV below r²SCAN+rVV10's, and its conduction-band bottom 0.13 eV above r²SCAN+rVV10's, whose gap is 0.74 eV with the supercell's settings. Unless it is said below, a deep level stays put while those edges move, so its depth changes by that edge's shift.", "With r²SCAN+rVV10, VASP also relaxed the states that are stable or nearly so in a larger supercell, of 96 atoms whose images lie 14.6 Å apart, and corrected them likewise. That changed their energies by +0.02 eV at 0. The results include those changes, while the structures and any other state's energy are the first cell's. Counting from the valence-band top, the first cell alone gave no level in the gap.", "The defect is neutral at every Fermi level, with no level in the gap. No positive state was found to be stable in the gap (though the crossing (+1/0) lies only 0.42 eV inside the valence band).", "At a charge of 0, it has 4 As at 2.81 Å, where In had 4 As at 2.63 Å.", "These energies put the crystal 8 meV per atom above its competing phases of other formulas, which is within the functional's error, so it is taken as level with them, which narrows the chemical potentials' range or fixes them.", "With the Fermi level at the valence-band top, the formation energy is 3.10 eV at a charge of +2, 4.36 eV at −1, 6.16 eV at −2, 8.69 eV at −3 and 10.97 eV at −4. By these runs those charges are never stable, and in a larger cell the defect may not keep them.", "At a charge of +1, where it isn't stable, the last carriers may be the band's own, which only so small a cell holds near the defect. An electron that might trap itself beside it wasn't sought. Only the nearest neighbours are listed, so longer bonds may be left out.", "The remaining notes are on the crystal's structure and ground state.", "At its size, the gap in r²SCAN+rVV10 is typically 20 to 40% too narrow, by our tests, and can be under half the real one."]}, "run_times": {"this_property": ["Our DFT code, r²SCAN single point, 2 runs (8 atoms): 5 s (54 k-points) and 7 s (256 k-points) on 4 vCPUs (AMD EPYC).", "Our DFT code, r²SCAN single point with band energies, 3 runs (8 atoms): from 3 s (5×5×5 k-mesh, bands at 4 k-points) to 12 s (108 k-points, bands at 51 k-points) on 4 vCPUs (AMD EPYC), summing to 20 s.", "Our DFT code, HSE06 single point (8 atoms, 5×5×5 k-mesh): 27 s on 16 vCPUs (AMD EPYC).", "Our DFT code, r²SCAN DFPT Γ-point phonons, permittivity and Born charges with their ground state (8 atoms, 256 k-points, 256-point k-mesh for the density and further k-points of its own for the field's response): 51 s on 16 vCPUs (AMD EPYC).", "pydefect, finite-size charge corrections, 31 runs: 2 s each on 4 vCPUs (AMD EPYC), summing to 62 s.", "Its runs, timed or not, include those on the perfect crystal, and any on an element, but not those behind its hull of competing phases."]}}